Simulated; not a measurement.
{"formula": "YAuSnSe3", "space_group": "Pnma", "property": "Bader charges", "method": {"name": "r²SCAN+rVV10, with Bader's analysis of the density", "program": "our DFT code", "known_error": "In our tests on over 100 crystals, our DFT code's and VASP's mean charges of an element differed by 0.01 e in the median, and by about 0.3 e at most, in perchlorates, where our DFT code's match a calculation with all the electrons."}, "notes": ["Sites are numbered by element in the order of the structure's list, and are given only where an element's atoms differ by 0.05 e or more.", "A Bader charge is not an oxidation state: in a salt it's usually smaller, and in an alloy it also counts how the atoms share the space.", "Our own script averages the atoms' charges, and gives any maximum of the density on a bond between two like atoms of a non-metal or metalloid to those atoms.", "The values leave out spin–orbit coupling."], "caution": "The crystal's structure or ground state is in some doubt; see the notes after the results.", "values": {"mean_charges_e": {"Y": 1.95, "Au": -0.08, "Sn": 0.96, "Se": -0.94}, "charges_of_unlike_sites_e": {"Se1": -0.99, "Se2": -0.94, "Se3": -0.9}, "mean_basin_volumes_Å3": {"Y": 15.9, "Au": 24.6, "Sn": 23.9, "Se": 30.8}}, "structure": {"cell": {"a": 12.114, "b": 4.145, "c": 12.501}, "sites": [["Y", "4c", 0.0134, 0.25, 0.1662], ["Au", "4c", 0.3001, 0.25, 0.9032], ["Sn", "4c", 0.1825, 0.25, 0.568], ["Se", "4c", 0.1016, 0.25, 0.9486], ["Se", "4c", 0.2509, 0.25, 0.2069], ["Se", "4c", 0.4851, 0.25, 0.8246]], "relaxed_in": "r²SCAN+rVV10", "starting_structure": "a calculated one from the Open Quantum Materials Database"}, "ground_state": {"method": "r²SCAN+rVV10", "program": "our DFT code", "energy_above_hull_meV_per_atom": 93, "magnetic_order": "none"}, "notes_on_the_results": {"notes": ["The remaining notes are on the crystal's structure and ground state.", "At its size, the gap in r²SCAN+rVV10 is typically 20 to 40% too narrow, by our tests, and can be under half the real one."]}, "run_times": {"this_property": ["Our DFT code, r²SCAN+rVV10 single point with Bader charges (24 atoms, 81 k-points): 29 s on 16 vCPUs (Intel Xeon)."]}}